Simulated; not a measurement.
{"formula": "Li4TlBiO6", "space_group": "C2", "property": "electric field gradients and quadrupole couplings", "method": {"name": "r²SCAN", "program": "dft", "known_error": "In our tests on 74 crystals, 83 quadrupole couplings of various elements lay typically 10% from the measured ones, and within 25% four times in five, though small ones can be far off."}, "notes": ["The gradients are for atoms at rest. Vzz is the tensor's principal value of largest size. A coupling is the size of eQVzz/h, for the isotope's tabulated quadrupole moment Q (Stone, IAEA, INDC(NDS)-0833, 2021, and for Bi arXiv:2503.19488). A site's number counts its element's sites in the structure's order. The gradients are calculated with harder PAW data than usual, which can change the gradients at elements other than Bi by about a tenth.", "Spin–orbit coupling is left out, which can move the gradients at and beside Tl and Bi. In our tests it moved some heavy elements' by next to nothing, and Bi's in Bi₂Se₃ by over half.", "The remaining notes are on the crystal's structure and ground state.", "The gap in r²SCAN is typically 20 to 30% too narrow, by our tests."], "caution": "Some of these results are doubtful; see the notes after them.", "structure": {"cell": {"a": 5.481, "b": 9.543, "c": 5.304, "beta": 109.8}, "sites": [["Li", "2a", 0, 0, 0], ["Li", "2a", 0, 0.3055, 0], ["Li", "2a", 0, 0.6429, 0], ["Li", "2b", 0, 0.1548, 0.5], ["Tl", "2b", 0, 0.8228, 0.5], ["Bi", "2b", 0, 0.4894, 0.5], ["O", "4c", 0.238, 0.4951, 0.2626], ["O", "4c", 0.2335, 0.3332, 0.7471], ["O", "4c", 0.2388, 0.6464, 0.7502]], "relaxed_in": "r²SCAN", "starting_structure": "a calculated one from the Open Quantum Materials Database"}, "values": {"sites": {"Li1": {"Vzz_1e21_V_per_m2": 0.109, "asymmetry": 0.19, "isotope": "7Li", "quadrupole_coupling_size_MHz": 0.106, "highest_NQR_line_MHz": 0.053}, "Li2": {"Vzz_1e21_V_per_m2": 0.1, "asymmetry": 0.83, "isotope": "7Li", "quadrupole_coupling_size_MHz": 0.097, "highest_NQR_line_MHz": 0.054}, "Li3": {"Vzz_1e21_V_per_m2": -0.092, "asymmetry": 0.18, "isotope": "7Li", "quadrupole_coupling_size_MHz": 0.089, "highest_NQR_line_MHz": 0.045}, "Li4": {"Vzz_1e21_V_per_m2": 0.037, "asymmetry": 0.65, "isotope": "7Li", "quadrupole_coupling_size_MHz": 0.035, "highest_NQR_line_MHz": 0.019}, "Tl": {"Vzz_1e21_V_per_m2": 9.27, "asymmetry": 0.22}, "Bi": {"Vzz_1e21_V_per_m2": -5.39, "asymmetry": 0.27, "Vzz_axis": "towards a neighbouring O", "isotope": "209Bi", "quadrupole_coupling_size_MHz": 55.0, "highest_NQR_line_MHz": 9.11}, "O1": {"Vzz_1e21_V_per_m2": -7.92, "asymmetry": 0.9, "isotope": "17O", "quadrupole_coupling_size_MHz": 4.9, "highest_NQR_line_MHz": 1.32}, "O2": {"Vzz_1e21_V_per_m2": -7.59, "asymmetry": 0.85, "isotope": "17O", "quadrupole_coupling_size_MHz": 4.7, "highest_NQR_line_MHz": 1.27}, "O3": {"Vzz_1e21_V_per_m2": -7.43, "asymmetry": 0.75, "isotope": "17O", "quadrupole_coupling_size_MHz": 4.6, "highest_NQR_line_MHz": 1.27}}}, "ground_state": {"method": "r²SCAN", "program": "dft", "energy_above_hull_meV_per_atom": 19, "magnetic_order": "none"}, "notes_on_the_results": {"notes": ["By Löwdin's projections, Bi's p orbital along the axis of Vzz holds 0.59 electrons, and the two across it 0.59 each on average. These counts move charge from anions to cations, so they compare only between sites with like neighbours, and to about 0.03 electron. In our tests an imbalance of under 0.2 electron followed the gradient poorly.", "Where the asymmetry is near 1, Vzz's sign and axis say little."]}, "run_times": {"this_property": ["r²SCAN single point with electric field gradients (12 atoms, 288 k-points, 800 eV cutoff): 77 s on 4 vCPUs (Intel Xeon).", "r²SCAN single point (12 atoms, 288 k-points): 43 s on 4 vCPUs (Intel Xeon).", "Together these used 8.0 vCPU-minutes."]}}